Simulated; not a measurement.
{"formula": "KCuPO4·H2O", "space_group": "P2_1/c", "property": "band gap and magnetic moments under pressure", "method": {"name": "r²SCAN, from cells of slightly less and more volume with the shape and atoms relaxed, at 0 K", "program": "dft", "known_error": "In our tests of r²SCAN on nine mostly stiff crystals without moments, the gap's dE/d ln V was on average 1.0 eV from the measured one and its dE/dP 7 meV per GPa, though a soft crystal's error per GPa can be many times that, and those tests say nothing of a magnet's slopes."}, "notes": ["The remaining notes are on the crystal's structure and ground state.", "r²SCAN can choose the wrong magnetic order, or give one to a crystal that really has none."], "caution": "The crystal's structure or ground state is in some doubt; see the notes after the results.", "structure": {"cell": {"a": 10.505, "b": 6.789, "c": 6.698, "beta": 93.41}, "sites": [["K", "4e", 0.1817, 0.0759, 0.456], ["Cu", "4e", 0.4933, 0.206, 0.7209], ["H", "4e", 0.0888, 0.6213, 0.3353], ["H", "4e", 0.1021, 0.719, 0.6679], ["P", "4e", 0.3229, 0.53, 0.4945], ["O", "4e", 0.0486, 0.6727, 0.2109], ["O", "4e", 0.1869, 0.5273, 0.5556], ["O", "4e", 0.3368, 0.1208, 0.8244], ["O", "4e", 0.3646, 0.74, 0.437], ["O", "4e", 0.4182, 0.0328, 0.1763]], "relaxed_in": "r²SCAN", "starting_structure": "a measured one from the Crystallography Open Database"}, "values": {"gap_slope_with_pressure_meV_per_GPa": null, "gap_slope_with_log_volume_eV": null, "least_direct_gap_slope_with_log_volume_eV": null, "log_moment_slope_with_log_volume": null, "hydrostatic_bulk_modulus_GPa": null}, "ground_state": {"method": "r²SCAN", "program": "dft", "energy_above_hull_meV_per_atom": 1, "band_gap_eV": 1.74, "magnetic_order": "antiferromagnetic"}, "notes_on_the_results": {"notes": ["Under pressure the structure rearranges, with atoms moving by up to 0.13 Å, so the numbers that follow may be far off, and don't count as results. With 2% less and more volume (steps of 0.02 in ln V), and the shape and atoms relaxed, in the same magnetic order, the pressure changes by +0.51 and −0.53 GPa, which is a bulk modulus of 26.0 GPa. Each 1% of volume changes a by 0.44%, b by 0.10% and c by 0.50%, and the angles too. The r²SCAN gap changes by +3 meV when squeezed and by −3 meV when stretched, so dE/d ln V is −0.16 eV and dE/dP is 6.1 meV per GPa. The least direct gap changes by +4 meV when squeezed and by −4 meV when stretched, so its dE/d ln V is −0.20 eV and its dE/dP is 7.5 meV per GPa. The integral of the spin density's size, which is 0.10 μB per atom, changes by −0.04% when squeezed and by +0.05% when stretched, so d ln m/d ln V is 0.02.", "The remaining notes are on the crystal's structure and ground state.", "Without a U, the gap in r²SCAN of a compound with moments on an open d shell can be several times too narrow."]}, "run_times": {"this_property": ["r²SCAN relaxation in a fixed cell, 9 runs (40 atoms, 90 k-points, spin-polarised): from 69 s (2 steps) to 3.1 min (7 steps) on 16 vCPUs (AMD EPYC), summing to 22 min.", "r²SCAN single point with band energies, 3 runs (40 atoms, 90 k-points, bands at 40 k-points, spin-polarised): 55 s to 1.7 min each on 16 vCPUs (AMD EPYC), summing to 4.0 min.", "Together these used 7.0 vCPU-hours."]}}